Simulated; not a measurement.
{"formula": "Sr6BiSb2P", "space_group": "P2_1/c", "property": "band gap", "method": {"name": "HSE06, without phonons or spin–orbit coupling, but for the values that name the coupling", "program": "dft", "known_error": "In our tests on 56 compounds of Tl, Pb or Bi, HSE06 without spin–orbit coupling missed the measured gap by 0.5 eV on average, and was usually too wide."}, "notes": ["The change that spin–orbit coupling makes to the gap is from HSE06 made self-consistent with it.", "In our tests on 16 gaps under 4 eV, HSE06 with the coupling was 0.2 eV narrower than measured on average, and it can be 1 eV narrower in an ionic crystal."], "values": {"band_gap_eV": 1.2, "gap_type": "direct", "valence_top_at": "Γ", "conduction_bottom_at": "Γ", "least_direct_gap_eV": 1.2, "band_gap_with_spin_orbit_eV": 0.97, "gap_type_with_spin_orbit": "indirect", "least_direct_gap_with_spin_orbit_eV": 1.02}, "structure": {"cell": {"a": 8.002, "b": 8.583, "c": 13.835, "beta": 124.78}, "sites": [["Sr", "4e", 0.1321, 0.178, 0.4358], ["Sr", "4e", 0.25, 0.7016, 0.4243], ["Sr", "4e", 0.4055, 0.0726, 0.2612], ["Bi", "2a", 0, 0, 0], ["Sb", "4e", 0.2207, 0.0779, 0.7463], ["P", "2d", 0.5, 0, 0.5]], "relaxed_in": "r²SCAN+rVV10", "starting_structure": "a calculated one from the Alexandria database"}, "ground_state": {"method": "r²SCAN+rVV10", "program": "dft", "energy_above_hull_meV_per_atom": 70, "band_gap_eV": 1.05, "band_gap_with_spin_orbit_eV": 0.84, "magnetic_order": "none"}, "notes_on_the_results": {"notes": ["The coupling changes the ground state's gap by at most a third, and on average narrows its direct gaps by under a third of the least one, so the bands are taken not to be inverted by it."]}, "run_times": {"this_property": ["HSE06 single point with band energies, 2 runs (20 atoms, bands at 8 k-points): 25 s (18 k-points) and 33 s (12 k-points) on 32 vCPUs (AMD EPYC).", "HSE06 single point with band energies (20 atoms, 4 k-points, bands at 6 k-points): 37 s on 16 vCPUs (AMD EPYC).", "HSE06+SOC single point with band energies (20 atoms, 12 k-points, bands at 1 k-point): 98 s on 32 vCPUs (AMD EPYC).", "Together these used 93 vCPU-minutes."]}}